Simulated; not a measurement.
{"series": "Loss of PMe3 from M(PMe3)4 as a neutral molecule, in the gas", "what_changes": "the central atom, M", "about": "These values are gathered from the members' own records, and the series may have further members that aren't given here. A pair of members is compared in the methods that have both. The methods disagree on it if two put it in opposite orders, each by more than any stated margin, and it's otherwise too close to tell if one is within that margin. Signs are counted likewise. A percentage is null where the mean size is within the margin. Agreement between methods doesn't show that they're right.", "quantities": [{"quantity": "the reaction's enthalpy at 298 K, in kJ/mol", "methods_and_checks": ["Single points, in Gaussian bases, on PBE0-D3(BJ) structures, with shared vibrational and spin–orbit terms. CCSD(T) is in a triple-zeta basis, with MP2's correction to quadruple zeta. A member may never have been made. The check that follows covers only the members that are marked as within it. On 25 measured binding enthalpies of neutral ligands (mostly CO on transition metals, and amines and ethers on group 13), ωB97M-V is off by a mean of 13 kJ/mol (12%), and misses the marks that were set beforehand."], "members": [{"member": "Ni(PMe3)4", "note": "It's within the check. ", "ωB97M-V": 137.7, "PBE0-D3(BJ)": 148.7, "r²SCAN-D4": 155.7, "ωB97M(2)": 183.4}, {"member": "Pd(PMe3)4", "ωB97M-V": 82.0, "PBE0-D3(BJ)": 91.5, "r²SCAN-D4": 86.1, "ωB97M(2)": 94.8}, {"member": "Pt(PMe3)4", "ωB97M-V": 105.1, "PBE0-D3(BJ)": 114.2, "r²SCAN-D4": 103.0, "ωB97M(2)": 113.9}], "agreement": {"margin": 4.0, "all methods": {"on_each_member's_sign": {"agree": 3, "disagree": 0}, "on_each_pair's_order": {"agree": 3, "disagree": 0}}, "PBE0-D3(BJ) against ωB97M-V": {"on_each_member's_sign": {"agree": 3, "disagree": 0}, "on_each_pair's_order": {"agree": 3, "disagree": 0}, "mean_difference": 9.87, "mean_absolute_difference_as_percent_of_the_mean_size": 9.1, "mean_absolute_difference_in_changes_between_members_as_percent_of_their_mean_size": 3.4}, "r²SCAN-D4 against ωB97M-V": {"on_each_member's_sign": {"agree": 3, "disagree": 0}, "on_each_pair's_order": {"agree": 3, "disagree": 0}, "mean_difference": 6.67, "mean_absolute_difference_as_percent_of_the_mean_size": 7.5, "mean_absolute_difference_in_changes_between_members_as_percent_of_their_mean_size": 36.1}, "ωB97M(2) against ωB97M-V": {"on_each_member's_sign": {"agree": 3, "disagree": 0}, "on_each_pair's_order": {"agree": 3, "disagree": 0}, "mean_difference": 22.4, "mean_absolute_difference_as_percent_of_the_mean_size": 20.7, "mean_absolute_difference_in_changes_between_members_as_percent_of_their_mean_size": 66.2}}}, {"quantity": "the length of the bond that breaks, in Å", "methods_and_checks": ["Relaxed in PBE0-D3(BJ), in the DFT code. On 33 measured gas-phase bond lengths, PBE0-D3(BJ) is off by a mean of 0.009 Å (0.5%), and passes the marks that were set beforehand."], "members": [{"member": "Ni(PMe3)4", "PBE0-D3(BJ)": 2.123}, {"member": "Pd(PMe3)4", "PBE0-D3(BJ)": 2.307}, {"member": "Pt(PMe3)4", "PBE0-D3(BJ)": 2.271}]}]}